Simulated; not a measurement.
{"formula": "NiCrTe4", "space_group": "C2/m", "property": "orbital make-up of the electronic states", "method": {"name": "r²SCAN+rVV10, with Löwdin's projections of the states", "program": "our DFT code", "known_error": "In our tests on 61 crystals, our DFT code and VASP agreed within 0.05 eV on a centre and 1 point on a share nine times in ten, but another choice of orbitals often changes a share by 10 to 60% of itself, and typically moves a centre by 0.1 eV, or by 0.3 for an early metal's d and 0.7 for a metal's p."}, "notes": ["Our DFT code projects the states on free atoms' orbitals, made orthogonal by Löwdin's method, and our own script averages over energy, so counts and shares are approximate.", "A shell's centre is the mean energy of the middle 80% of its filled states, over all its element's atoms, and its marks are the means around their 10% and 90% points. Its count includes its share of the bonds, so a formally empty shell has one too.", "Energies are from the Fermi level, and states are counted down to −12 eV, or −17 for Cr 3d, Te 5s and Te 5p. A shell may have gaps between its marks, so its centre is a mean and needn't be a level. Weight in a distant band can pull a mark far out, and the centre too.", "Densities of states are of both spins, and are converged to about 5%, except beside narrow peaks and in dips. Those at the Fermi level are averaged over about 0.1 eV, so beside a steep edge they take in its tail.", "The rest of the states lies in shells that aren't named, such as most elements' outer s, or in no orbital, as between the atoms. Most metals' empty p shells aren't projected on, so their neighbours' counts and shares take in part of that weight.", "These states are calculated without spin–orbit coupling, which would split Te 5p.", "The remaining notes are on the crystal's structure and ground state.", "r²SCAN+rVV10 can give a metal moments that are too large, or that the real one lacks, and can choose the wrong order."], "structure": {"cell": {"a": 13.223, "b": 3.857, "c": 6.712, "beta": 119.64}, "sites": [["Ni", "2a", 0, 0, 0], ["Cr", "2d", 0, 0.5, 0.5], ["Te", "4i", 0.1248, 0, 0.7967], ["Te", "4i", 0.381, 0, 0.7281]], "relaxed_in": "r²SCAN+rVV10", "starting_structure": "a calculated one, made by putting other elements into a structure from the Materials Project or the Crystallography Open Database and relaxing it with the learned potential PET-OMat"}, "values": {"filled_shells": {"Ni 3d": {"electrons_per_atom": 8.8, "centre_eV": -2.51, "lower_mark_eV": -3.8, "upper_mark_eV": -1.4}, "Cr 3d": {"electrons_per_atom": 5.0, "centre_eV": -2.03, "lower_mark_eV": -4.5, "upper_mark_eV": -0.9}, "Te 5s": {"electrons_per_atom": 1.9, "centre_eV": -11.35, "lower_mark_eV": -12.6, "upper_mark_eV": -7.9}, "Te 5p": {"electrons_per_atom": 4.2, "centre_eV": -3.03, "lower_mark_eV": -5.2, "upper_mark_eV": -0.8}}, "states_at_the_fermi_level_per_eV_per_atom": 0.37, "mean_states_per_eV_per_atom_in_ranges_from_the_fermi_level": {"−1.5 to 0 eV": 0.75, "−0.3 to 0 eV": 0.38, "0 to 0.3 eV": 0.42, "0 to 1.5 eV": 0.53}, "shares_at_the_fermi_level_percent": {"Te 5p": 73, "Ni 3d": 12, "Cr 3d": 10, "Te 5s": 2, "the rest": 4}, "states_at_the_fermi_level_per_eV_per_atom_of_its_element": {"Ni 3d": 0.26, "Cr 3d": 0.21, "Te 5s": 0.011, "Te 5p": 0.41}}, "ground_state": {"method": "r²SCAN+rVV10", "program": "our DFT code", "energy_above_hull_meV_per_atom": 37, "magnetic_order": "antiferromagnetic"}, "notes_on_the_results": {"notes": ["Within 1.5 eV of the Fermi level the density of states, per eV and atom and averaged over about 0.1 eV, is highest (1.33) at the lower end of that range. Within 1.5 eV of the Fermi level it is lowest (0.37) at −0.05 eV."]}, "run_times": {"this_property": ["Our DFT code, r²SCAN+rVV10 single point with density of states (12 atoms, 10×10×10 k-mesh, 18×18×18 k-mesh for the density of states, spin-polarised): 5.2 min on 16 vCPUs (AMD EPYC)."]}}